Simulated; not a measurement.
{"material": "amorphous Hf₃₁Nb₂₅W₂₃Zr₂₁ oxide", "nominal_atomic_percent": {"Hf": 9.24, "Nb": 7.45, "O": 70.19, "W": 6.86, "Zr": 6.26}, "how_its_cells_were_made": "The learned potential PET-MAD-S 1.6 cooled 6 melts of about 101 atoms (starting temperature 3900 to 4400 K) at 86 to 97 K/ps, with its pressure corrected to DFT's, to 45% of their starting temperature, and then to 300 K in a few ps. VASP, in r²SCAN+rVV10 without spin, then relaxed each glass's atoms and volume at 0 K. Springs kept the hot anions from pairing. So fast a quench leaves more disorder than a real glass has, and the composition may really crystallise or unmix.", "cell": "Number 4 of 6. One cell's values scatter about the glass's.", "atoms_in_the_cell": {"Hf": 9, "Nb": 8, "O": 71, "W": 7, "Zr": 6}, "structure": {"method": "A learned potential's quench, last relaxed in r²SCAN+rVV10 by our DFT code.", "cubic_cell_side_angstrom": 10.995, "positions_angstrom": {"Hf": [[2.75, 1.61, 10.02], [6.39, 6.74, 9.94], [3.95, 2.81, 6.55], [4.44, 8.48, 3.72], [8.27, 7.3, 7.22], [10.73, 3.34, 2.9], [0.28, 6.02, 0.29], [6.07, 5.8, 5.28], [1.75, 9.66, 8.84]], "Nb": [[6.56, 3.94, 7.93], [2.5, 4.24, 3.37], [10.56, 0.55, 9.14], [0.27, 5.63, 5.87], [7.43, 3.34, 3.17], [2.45, 4.82, 8.96], [10.36, 3.67, 8.8], [4.95, 0.46, 1.23]], "O": [[5.18, 1.31, 5.84], [7.8, 8.1, 9.05], [9.08, 9.17, 6.6], [1.34, 7.33, 5.7], [5.73, 10.66, 7.78], [5.15, 4.49, 6.63], [2.47, 8.82, 3.85], [4.87, 8.15, 9.86], [10.67, 9.52, 9.61], [9.9, 1.33, 0.03], [7.66, 4.42, 6.3], [9.04, 10.09, 1.29], [2.29, 6.28, 10.8], [0.42, 4.87, 1.87], [2.89, 0.98, 6.4], [3.37, 0.18, 8.73], [6.7, 6.12, 7.98], [2.47, 8.96, 10.65], [4.85, 9.94, 5.18], [7.74, 5.77, 0.31], [6.08, 4.3, 3.95], [9.98, 6.42, 7.02], [5.34, 10.07, 2.66], [5.07, 1.64, 2.79], [6.62, 3.69, 1.33], [0.65, 2.48, 9.49], [9.17, 3.52, 4.19], [6.0, 7.09, 3.21], [3.24, 0.31, 0.75], [0.53, 10.91, 7.7], [7.59, 2.31, 10.35], [2.71, 3.09, 8.14], [5.22, 2.6, 8.31], [8.54, 10.89, 9.28], [0.72, 7.59, 1.86], [8.69, 7.94, 2.81], [3.37, 3.69, 4.87], [8.05, 5.34, 2.81], [6.15, 10.87, 10.85], [4.71, 2.05, 10.9], [7.36, 2.01, 4.64], [7.12, 8.01, 0.59], [7.45, 1.25, 2.21], [3.84, 5.92, 8.51], [3.9, 8.03, 1.75], [1.9, 5.28, 6.94], [10.46, 3.97, 6.86], [4.87, 6.07, 0.21], [1.65, 2.72, 2.72], [10.62, 6.57, 4.25], [7.37, 7.22, 5.53], [7.87, 10.25, 4.28], [4.44, 7.08, 5.36], [8.96, 3.17, 1.62], [10.77, 9.28, 4.2], [9.86, 7.27, 10.95], [9.94, 4.31, 10.75], [9.76, 0.77, 5.59], [9.71, 1.98, 8.06], [8.45, 4.25, 8.96], [2.88, 3.75, 10.52], [6.25, 4.48, 9.89], [0.66, 4.24, 4.54], [3.89, 4.43, 2.18], [0.58, 5.23, 9.23], [2.21, 6.21, 3.52], [7.4, 2.2, 7.49], [10.3, 1.19, 2.84], [1.76, 7.72, 8.42], [1.24, 0.28, 10.18], [3.18, 9.25, 7.04]], "W": [[4.17, 10.78, 6.81], [3.58, 7.63, 0.06], [1.02, 7.65, 3.61], [7.51, 6.94, 2.12], [9.43, 10.08, 5.12], [9.13, 0.84, 1.55], [8.07, 3.94, 10.96]], "Zr": [[4.76, 4.02, 0.47], [8.95, 8.95, 10.48], [8.82, 2.67, 6.12], [6.75, 0.8, 9.16], [2.93, 7.15, 6.93], [6.04, 0.5, 4.14]]}}, "density": {"method": "The volume that VASP's r²SCAN+rVV10 gave after the learned potential's quench.", "known_error": "It was 4% from the measured density (root mean square) in 45 oxide glasses and dense films.", "g_per_cm3": 6.65}, "thermal_conductivity": {"method": "Calculated by the harmonic theory of Allen and Feldman, in r²SCAN+rVV10 without spin, by our plane-wave PAW DFT code. That relaxed the cell's atoms again at its volume, to 0.003 eV/Å, and found its force constants by perturbation theory, at 500 eV and Γ. They were interpolated to 4×4×4 wavevectors, with the long-ranged forces of the Born charges. A mode's diffusivity sums its couplings to the others by the heat flux, and we gave that sum's delta function a Gaussian's standard deviation of 1.1 meV, which is four spacings of the lower half of the modes. The modes have Bose–Einstein statistics, and the structure is frozen at every temperature. Anharmonicity, the long free paths of sound waves, any electrons' heat and a film's interfaces are left out.", "known_error": "It usually reads low, and it failed its check on films. For about 55 bulk oxide glasses at room temperature, it gave a median 0.8 of the measured value, and 0.65 to 1.1 for eight in ten. About a quarter of those were measured as diffusivities, which we multiplied by our own heat capacities. For 19 oxide and nitride films the median was 0.8 too, but that range was 0.5 to 1.6, and it predicted the changes between one laboratory's films no better than assuming none. In–Zn and In–Ga–Zn oxides read 0.45 to 0.75, and no oxide of Hf or Zr could be checked. Other temperatures are nearly unchecked, and the cold values can be much lower still, as Si₃N₄'s was at 100 K.", "at_300_k_w_per_m_k": 0.694, "along_x_y_and_z_at_300_k_w_per_m_k": [0.66, 0.698, 0.723], "by_temperature_w_per_m_k": {"100 K": 0.335, "150 K": 0.463, "200 K": 0.562, "250 K": 0.637, "300 K": 0.694, "400 K": 0.768, "500 K": 0.812, "600 K": 0.838}}, "dielectric_response": {"method": "Perturbation theory in r²SCAN+rVV10 by our DFT code, on a shifted 2×2×2 mesh, with the ions' part from the harmonic modes at Γ. One soft mode can dominate that part in a cell.", "known_error": "These weren't themselves checked against measurements. In 356 oxide cells both constants were a median 2% above those of a method in VASP, whose static constant erred by about 25% against measured oxides. That one was 1.6 to 1.8 times too high for five of nine films with much La or Zr, and only 0.4 to 0.6 of the four highest measured constants, those of Nb₂O₅, SrTa₂O₆, LaLuO₃ and a bismuth borate.", "electronic_dielectric_constant": 4.5, "static_dielectric_constant": 18.8, "mean_born_charges_e": {"Hf": 5.28, "Nb": 5.69, "O": -2.35, "W": 5.73, "Zr": 5.58}}, "run_times": ["r²SCAN+rVV10 relaxation, perturbation theory with a field and Allen–Feldman sums in our DFT code (101 atoms): 790 s on 16 vCPUs (AMD EPYC)."]}